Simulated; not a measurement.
{"formula": "AuInSn", "space_group": "P-1", "property": "Bader charges", "method": {"name": "r²SCAN, with Bader's analysis of the density", "program": "our DFT code", "known_error": "In our tests on over 100 crystals, our DFT code's and VASP's mean charges of an element differed by 0.01 e in the median, and by about 0.3 e at most, in perchlorates, where our DFT code's match a calculation with all the electrons."}, "notes": ["A Bader charge is not an oxidation state: in a salt it's usually smaller, and in an alloy it also counts how the atoms share the space.", "Our own script averages the atoms' charges, and gives any maximum of the density on a bond between two like atoms of a non-metal or metalloid to those atoms.", "Electrons between the atoms, as in an electride, count as an atom's unless the density has a maximum there.", "The values leave out spin–orbit coupling.", "The remaining notes are on the crystal's structure and ground state.", "r²SCAN puts grey tin, the reference for Sn, about 0.1 eV per atom too far below white tin, the metal (against the real difference in Mehl et al., arXiv:2010.07168). So a metal's formation energy can be about 0.1 eV too high for each Sn atom, as our fit to measured intermetallics also finds, with a wide scatter. That changes its energy above the hull only where elemental Sn is a competing phase."], "caution": "The crystal's structure or ground state is in some doubt; see the notes after the results.", "structure": {"cell": {"a": 4.362, "b": 5.325, "c": 7.022, "alpha": 78.22, "beta": 72.57, "gamma": 67.37}, "sites": [["Au", "2i", 0.1513, 0.3824, 0.3126], ["In", "2i", 0.4061, 0.7998, 0.3843], ["Sn", "2i", 0.1777, 0.7242, 0.9325]], "relaxed_in": "r²SCAN", "starting_structure": "a calculated one from the Alexandria database"}, "values": {"mean_charges_e": {"Au": -0.89, "In": 0.53, "Sn": 0.36}, "mean_basin_volumes_Å3": {"Au": 24.5, "In": 22.4, "Sn": 24.6}}, "ground_state": {"method": "r²SCAN", "program": "our DFT code", "energy_above_hull_meV_per_atom": 85, "magnetic_order": "none"}, "notes_on_the_results": {"notes": ["The remaining notes are on the crystal's structure and ground state.", "Started from a learned potential's guess instead, DFT relaxes the crystal into another form, with space group P-1 and 25.35 Å³ per atom, which is 37 meV per atom lower.", "Another structure of this formula, one from Alexandria in space group P4_2/mmc, lies 66 meV per atom below the crystal."]}, "run_times": {"this_property": ["Our DFT code, r²SCAN single point with Bader charges (6 atoms, 720 k-points): 18 s on 16 vCPUs (Intel Xeon)."]}}